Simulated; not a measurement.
{"formula": "CaY12Co6", "space_group": "Im-3", "property": "magnetic ordering temperature, exchange couplings and magnons", "method": {"name": "r²SCAN linear response, with a classical Monte Carlo", "program": "The DFT code and UppASD 6.0.2"}, "notes": ["The spins are turned slightly, with all the electrons free to relax, and the energy is mapped on E = −Σ J e·e over pairs of unit vectors, so a positive J favours parallel spins.", "The Curie–Weiss temperature is much rougher than an ordering temperature, and can have the wrong sign where couplings compete.", "A coupling's neighbours are the number of such pairs that an atom of its first site has, on average.", "The remaining notes are on the crystal's structure and ground state.", "r²SCAN puts the magnetic metals Cr, Fe and Co too low in energy beside many of their compounds, so one that has been made can seem unstable, most of all where that element is among its competing phases.", "r²SCAN can give a metal moments that are too large, or that the real one lacks, and can choose the wrong order."], "caution": "Some of these results are doubtful; see the notes after them.", "values": {"curie_temperature_K": 203, "mean_field_temperature_K": 371, "curie_weiss_temperature_K": 371, "model_keeps_the_order": true, "magnon_bandwidth_meV": 373, "mean_spins_by_hirshfeld_partitioning_μB": {"Co": 0.83}, "chief_couplings": [{"pair": "Co–Co", "distance_Å": 2.18, "neighbours": 1, "J_meV": 56.5}, {"pair": "Co–Co", "distance_Å": 4.02, "neighbours": 4, "J_meV": 2.3}, {"pair": "Co–Co", "distance_Å": 6.15, "neighbours": 4, "J_meV": 4.4}, {"pair": "Co–Co", "distance_Å": 6.39, "neighbours": 8, "J_meV": 0.5}]}, "structure": {"cell": {"a": 9.928}, "sites": [["Ca", "2a", 0, 0, 0], ["Y", "24g", 0, 0.1931, 0.3132], ["Co", "12e", 0.1099, 0, 0.5]], "relaxed_in": "r²SCAN", "starting_structure": "a calculated one from the Alexandria database"}, "ground_state": {"method": "r²SCAN", "program": "dft", "energy_above_hull_meV_per_atom": 63, "magnetic_order": "ferrimagnetic"}, "notes_on_the_results": {"notes": ["In this calculation it is a metal. The moment on Y (0.31 μB) counts as induced, and not as a spin. Induced moments are by Hirshfeld's partitioning. The spins of Co are given the atoms' own moments, by Hirshfeld's partitioning, since the DFT code's figure for the moment that turns with each is much smaller, or of the other sign. The magnons depend on that choice, and are rough.", "All of one atom's couplings add up to: Co +96.0 meV. The model fades them out between 12 and 24 Å, and each sum is of the faded ones, though the chief couplings are given whole.", "In the model this order is stable against every small turn, so no spiral, canting or other order lies lower.", "Moments this small change their size as they turn, which the model leaves out, so the temperatures may be wrong by a factor of two or more.", "The magnons are from linear spin-wave theory without anisotropy, and the stiffness D of ħω = Dq² is 2300 meV Å². That is an exchange stiffness A of 2.5 pJ/m. The stiffness is for the crystal's own net moment, which is 0.26 times the sum of the model's spins. With the two so far apart, neither stiffness is given as a value. The higher magnons would be broadened by the electrons' spin flips. The model holds these small moments at a fixed size, so its magnons may be far off.", "The response is on a k-mesh of 216 points, with a smearing of 0.1 eV.", "A metal's distant couplings converge slowly. In our test on 142 metals of up to 16 atoms, by the force theorem, a k-mesh 1.5 times as fine, with the couplings faded out by 36 Å, changed the mean-field temperature by a median 1%. It changed those stiffnesses and magnon speeds that we would give as values by a median 3%, and one in ten by over 14%, and it reversed the order's stability against small turns in 9 of the metals."]}, "run_times": {"this_property": ["r²SCAN single point (19 atoms, 32 k-points, spin-polarised, light settings): 40 s on 4 vCPUs (Intel Xeon).", "r²SCAN single point with exchange couplings (19 atoms, 6×6×6 k-mesh, spin-polarised): 11 min on 60 vCPUs (Intel Xeon).", "UppASD, classical Heisenberg Monte Carlo temperature scan with the model's ground state and spin waves (6 spins and 2,127 couplings per cell, supercells of some thousands of spins): 9.6 min on 2 vCPUs (AMD EPYC).", "Together these used 12 vCPU-hours."]}}